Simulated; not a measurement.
{"material": "amorphous SiO₂/largely crystalline HfO₂ with an oxide layer of 75% Ba and 25% Nb", "family": "dipole layers between amorphous silica and largely crystalline hafnia", "design": {"dopant": "Nb", "codopant": "Ba", "share": 75}, "added_cations_1e14_per_cm2": {"Ba": 5.44, "Nb": 1.81}, "method": "Learned potentials made this structure. NEP89 quenched the two films, and PET-MAD relaxed them, and then, with every mass set to 25 u, melted the middle of the stack at 5000 K, held it at 3200 K for 4.5 ps, cooled it to 1400 K in 9 ps and then to 100 K, and relaxed it. r²SCAN in our DFT code at 500 eV (PAW, Γ point, dipole correction) then relaxed it for up to 12 steps, towards 0.12 eV/Å. Atoms tagged 0 stayed where the potentials put them, and those tagged 2 moved as one body. The undoped stacks' and crystalline oxides' values were calculated beforehand in our DFT code, with the same PAW files. A threshold shift is the vacuum step of a blank, which is the same stack with a layer of HfO₂, less this stack's.", "check_against_measurements": {"summary": "This method missed its check against measured shifts twice. At first, against the stack with no layer, only three of La, Al, Y, Mg and Sc had the right sign, where four were asked. The blank was brought in after that, and Ti, Ta, Sr and three lanthanides were tried, the last with Y standing in for them in the melt. Differences between layers were then 0.32 V off (root mean square), where 0.25 was allowed and predicting no change gives 0.44. Against the blank, ten of the 11 shifts were too negative, and two of the three measured as positive weren't reproduced. The most negative shift was about twice the largest reported for it, and for the four new elements with negative measured shifts, differences were no better than predicting none. So the check supports a large change's direction, and not its size. Most measured doses are unknown, and two values are inferred from abstracts. The other elements, and the gap, thickness and energy, are unchecked.", "properties": {"threshold shift": {"bar": "missed, with differences between layers 0.32 V off, where 0.25 was allowed and predicting no change gives 0.44, and two of three measured positive shifts not reproduced", "least_change_taken_as_resolved": "0.75 V"}}}, "limits": "There is no silicon channel, gate metal or fixed charge, and the layer was put at the interface by hand. The potentials have no explicit long-range electrostatics. PET-MAD's energies favour large dipoles more than r²SCAN's do, so it probably exaggerates differences between layers. The slab's free faces can set its gap. The melt's height is fixed by an assumed volume for each oxide, which the added thickness mostly repeats.", "zero_of_the_shifts": "The blank only adds HfO₂ to HfO₂, which should shift nothing, yet its vacuum step lies 0.26 ± 0.05 V from that of the stack with no layer, for an unknown cause. So the zero of these shifts is unsure by about that much, and those from the blank were mostly more negative than the measured ones.", "cells": 127, "threshold_shift_V": {"mean": -1.18, "standard_error": 0.075}, "added_thickness_angstrom": {"mean": 3.149, "standard_error": 0.025}, "slab_gap_r2SCAN_plus_HSE06_opening_eV": {"mean": 4.556, "standard_error": 0.064}, "energy_per_cation_from_crystalline_oxide_eV": {"mean": -1.322, "standard_error": 0.032}, "single_cells_shifts_V": [-2.13, -0.55, -0.73, -1.96, -2.04, -0.79, -1.45, -1.17, -0.85, 0.86, -2.35, -0.43, -2.31, -0.41, -0.96, -1.96, -2.93, -2.26, -0.79, -1.24, -1.43, -1.81, -0.85, -2.6, -0.45, -0.27, -1.06, -2.41, -1.88, -0.8, -1.47, -1.43, -2.09, -1.01, -0.38, -1.34, 0.01, -1.12, -0.82, -0.94, -0.65, -0.47, -0.99, -1.07, -2.06, -0.79, -1.35, -0.9, -2.34, -0.78, -1.56, -0.25, -0.8, -0.76, -1.45, -1.7, -1.36, -1.19, -2.99, -0.54, -3.24, -0.49, -3.92, -1.75, -0.15, 0.47, -1.84, -0.16, -1.59, 0.74, -1.7, 0.42, -0.92, -1.18, -1.39, -2.06, -1.24, -2.58, -0.85, -1.35, -1.79, -1.85, -1.77, -1.07, -1.26, -2.0, -0.89, -2.07, -1.46, 0.04, -1.69, -0.38, -1.85, 0.09, 1.32, -1.19, -0.78, -1.52, -1.46, -1.55, -1.38, -0.75, -0.42, -0.23, -1.38, -0.72, -0.36, -1.17, -2.54, -1.03, -1.77, -1.31, -1.64, -0.44, -0.81, -1.85, -1.82, -1.26, -0.16, -0.29, -0.87, -1.18, -2.16, -0.22, -1.44, 0.82, -0.96], "report": "Means over 127 cells, each ± its standard error. Learned potentials melted, quenched and relaxed them, and r²SCAN relaxed their middles further.\nLeft out: 1 because an atom of the melt reached an outer face.\nThreshold shift from the blank: −1.18 ± 0.08 V. Single cells scatter by 0.85 V, with quartiles of −1.76, −1.18 and −0.74 V.\nThat is a dipole of −0.43 ± 0.03 D for each added cation, counted positive where the hafnia's side is positive.\nFrom the stack with no layer, the shift would be −0.92 ± 0.08 V. The check against measurements didn't settle which zero is better.\nFormal ionic charges on the same atoms, with no electronic screening, would give −1.32 ± 0.33 V from the blank.\nIn 4 of the cells, HSE06 at fixed atoms moves the shift by −0.01 ± 0.02 V. That isn't included.\nNo measured shift was compared for Ba.\nNo measured shift was compared for Nb.\nBa: effective coordination number 5.5, with Ba–O bonds of 2.70 Å. Of its oxygens, 49% also bind Si and 49% Hf. Its depths have a standard deviation of 2.1 Å.\nNb: effective coordination number 4.5, with Nb–O bonds of 1.91 Å. Of its oxygens, 20% also bind Si and 56% Hf. Its depths have a standard deviation of 1.6 Å.\nAgainst the stack with no layer, Si–O–Si bridges change by −0.5 ± 0.2 a cell, and oxygens on just one Si by +1.1 ± 0.3. Against the blank, whose HfO₂ itself opens about two bridges, they change by +1.6 ± 0.2 and −3.0 ± 0.3.\nThickness added to the stack with no layer: +3.15 ± 0.02 Å. The melt was held 3.16 Å taller, by an assumed 43.6 Å³ for each added cation with its oxygen, so this thickness mostly repeats an input.\nGap of the whole slab: 4.56 ± 0.06 eV, against 5.10 in the blank. It is r²SCAN's mean of 3.50 eV, plus the 1.06 eV that HSE06 adds in 4 of the cells.\nIn r²SCAN the highest filled state lies 94% on O, with 32% in the two unmelted outer layers. In r²SCAN the lowest empty state lies 42% on Nb, 40% on O, 9% on Hf, 6% on Si, with 16% in the two unmelted outer layers. A state's shares are as our DFT code divides it among the atoms, and another division would give other shares.\nEnergy to take in a cation from BaO (space group 225, relaxed in r²SCAN in VASP) and Nb₂O₅ (space group 15, relaxed in r²SCAN in VASP): −1.32 ± 0.03 eV. It includes what the fast quench leaves in the glass.\nr²SCAN's root mean square force on the melted atoms was 0.27 eV/Å before it relaxed them. The largest force left in a cell has a median of 0.10 eV/Å, and is at most 1.86.", "run_times": ["melt and quench of 2 cells with the learned potential PET-MAD, 64 runs (163 atoms): 2,901 to 10,385 s each on 4 vCPUs (AMD EPYC, Intel Xeon).", "r²SCAN relaxation in our DFT code, 127 runs (163 atoms): 127 to 1,508 s each on 16 vCPUs (AMD EPYC, Intel Xeon).", "HSE06 single point in our DFT code, 4 runs (163 atoms): 476 to 915 s each on 16 vCPUs (AMD EPYC, Intel Xeon)."]}